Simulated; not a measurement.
{"material": "amorphous In₄₆Ga₂₇Zn₂₇ oxide", "nominal_atomic_percent": {"Ga": 11.42, "In": 19.45, "O": 57.72, "Zn": 11.42}, "how_its_cells_were_made": "The learned potential PET-MAD-S 1.6 cooled 6 melts of about 98 atoms (starting temperature 3200 to 3400 K) at 71 to 74 K/ps, with its pressure corrected to DFT's, to 45% of their starting temperature, and then to 300 K in a few ps. VASP, in r²SCAN+rVV10 without spin, then relaxed each glass's atoms and volume at 0 K. Springs kept the hot anions from pairing. So fast a quench leaves more disorder than a real glass has, and the composition may really crystallise or unmix.", "cell": "Number 5 of 6. One cell's values scatter about the glass's.", "atoms_in_the_cell": {"Ga": 11, "In": 19, "O": 56, "Zn": 11}, "structure": {"method": "A learned potential's quench, last relaxed in r²SCAN+rVV10 by our DFT code.", "cubic_cell_side_angstrom": 10.678, "positions_angstrom": {"Ga": [[8.19, 2.32, 8.27], [7.93, 0.17, 1.16], [8.73, 6.85, 4.56], [6.48, 5.46, 7.99], [7.21, 3.34, 5.61], [6.82, 3.25, 0.07], [8.5, 0.95, 4.4], [1.9, 7.3, 9.8], [2.16, 1.66, 10.51], [9.3, 5.38, 9.17], [1.44, 4.3, 8.58]], "In": [[0.44, 1.4, 7.61], [10.53, 10.11, 9.9], [4.71, 3.07, 8.08], [6.97, 8.74, 3.26], [8.61, 4.09, 2.76], [3.79, 8.7, 4.58], [1.79, 9.92, 1.81], [0.04, 4.17, 5.73], [5.51, 8.56, 7.92], [5.59, 5.86, 3.79], [4.79, 0.76, 2.35], [4.89, 8.67, 0.54], [8.24, 8.15, 9.35], [0.53, 9.87, 4.7], [0.65, 2.23, 2.62], [2.6, 2.01, 5.1], [0.52, 7.35, 6.96], [3.23, 0.04, 7.82], [10.29, 7.54, 1.57]], "O": [[3.96, 6.63, 4.89], [3.61, 1.78, 9.27], [3.41, 8.63, 2.38], [1.27, 6.32, 2.33], [0.13, 9.15, 2.77], [3.55, 7.1, 10.67], [9.48, 5.2, 4.44], [4.54, 9.77, 9.31], [4.14, 1.68, 6.57], [1.7, 0.6, 3.55], [8.83, 9.5, 0.28], [6.92, 4.26, 4.07], [8.17, 1.9, 0.71], [9.17, 6.6, 10.59], [7.28, 4.61, 1.27], [1.34, 3.4, 4.21], [2.28, 7.6, 8.04], [1.82, 8.32, 5.1], [5.37, 2.37, 0.93], [5.03, 6.6, 7.75], [1.69, 0.35, 6.28], [5.33, 10.03, 3.91], [6.93, 7.29, 4.83], [9.4, 0.96, 8.64], [9.39, 2.32, 3.65], [6.04, 4.14, 6.78], [0.52, 0.89, 0.8], [1.48, 5.77, 5.89], [2.29, 3.0, 1.25], [10.08, 8.69, 8.3], [6.36, 7.59, 10.1], [8.57, 7.22, 2.71], [4.45, 9.61, 6.43], [1.55, 0.23, 9.07], [4.2, 5.21, 2.41], [5.87, 7.42, 2.12], [7.0, 1.52, 5.3], [5.79, 4.53, 9.52], [3.3, 0.34, 0.89], [9.72, 8.02, 5.59], [6.5, 2.01, 8.97], [0.85, 2.8, 9.53], [0.99, 8.51, 0.19], [8.06, 6.29, 8.09], [8.76, 3.14, 6.66], [9.6, 0.15, 5.64], [4.22, 2.17, 3.7], [8.57, 3.71, 9.52], [10.29, 3.8, 1.53], [3.25, 4.67, 8.23], [8.06, 10.48, 3.01], [1.35, 3.1, 6.94], [10.62, 5.31, 7.89], [7.36, 9.35, 7.84], [1.34, 5.56, 10.08], [6.11, 10.36, 1.02]], "Zn": [[8.89, 9.44, 6.77], [5.36, 0.58, 5.5], [3.31, 6.15, 6.76], [9.9, 2.59, 10.68], [3.2, 6.72, 1.93], [5.18, 0.87, 10.14], [1.29, 4.71, 1.14], [4.03, 3.39, 2.07], [4.29, 5.74, 9.59], [7.15, 6.46, 0.89], [1.79, 6.46, 4.17]]}}, "density": {"method": "The volume that VASP's r²SCAN+rVV10 gave after the learned potential's quench.", "known_error": "It was 4% from the measured density (root mean square) in 45 oxide glasses and dense films.", "g_per_cm3": 6.22}, "thermal_conductivity": {"method": "Calculated by the harmonic theory of Allen and Feldman, in r²SCAN+rVV10 without spin, by our plane-wave PAW DFT code. That relaxed the cell's atoms again at its volume, to 0.003 eV/Å, and found its force constants by perturbation theory, at 500 eV and Γ. They were interpolated to 4×4×4 wavevectors, with the long-ranged forces of the Born charges. A mode's diffusivity sums its couplings to the others by the heat flux, and we gave that sum's delta function a Gaussian's standard deviation of 1 meV, which is four spacings of the lower half of the modes. The modes have Bose–Einstein statistics, and the structure is frozen at every temperature. Anharmonicity, the long free paths of sound waves, any electrons' heat and a film's interfaces are left out.", "known_error": "It usually reads low, and it failed its check on films. For about 55 bulk oxide glasses at room temperature, it gave a median 0.8 of the measured value, and 0.65 to 1.1 for eight in ten. About a quarter of those were measured as diffusivities, which we multiplied by our own heat capacities. For 19 oxide and nitride films the median was 0.8 too, but that range was 0.5 to 1.6, and it predicted the changes between one laboratory's films no better than assuming none. In–Zn and In–Ga–Zn oxides read 0.45 to 0.75, and no oxide of Hf or Zr could be checked. Other temperatures are nearly unchecked, and the cold values can be much lower still, as Si₃N₄'s was at 100 K.", "at_300_k_w_per_m_k": 0.794, "along_x_y_and_z_at_300_k_w_per_m_k": [0.785, 0.78, 0.817], "by_temperature_w_per_m_k": {"100 K": 0.45, "150 K": 0.591, "200 K": 0.686, "250 K": 0.75, "300 K": 0.794, "400 K": 0.847, "500 K": 0.875, "600 K": 0.892}}, "dielectric_response": {"method": "Perturbation theory in r²SCAN+rVV10 by our DFT code, on a shifted 2×2×2 mesh, with the ions' part from the harmonic modes at Γ. One soft mode can dominate that part in a cell.", "known_error": "These weren't themselves checked against measurements. In 356 oxide cells both constants were a median 2% above those of a method in VASP, whose static constant erred by about 25% against measured oxides. That one was 1.6 to 1.8 times too high for five of nine films with much La or Zr, and only 0.4 to 0.6 of the four highest measured constants, those of Nb₂O₅, SrTa₂O₆, LaLuO₃ and a bismuth borate.", "electronic_dielectric_constant": 4.18, "static_dielectric_constant": 14.8, "mean_born_charges_e": {"Ga": 2.95, "In": 3.2, "O": -2.09, "Zn": 2.16}}, "run_times": ["r²SCAN+rVV10 relaxation, perturbation theory with a field and Allen–Feldman sums in our DFT code (97 atoms): 586 s on 16 vCPUs (AMD EPYC)."]}